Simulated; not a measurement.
{"material": "amorphous SiO₂/largely crystalline HfO₂ with an oxide layer of 50% Sm and 50% Sr", "family": "dipole layers between amorphous silica and largely crystalline hafnia", "design": {"dopant": "Sm", "codopant": "Sr", "share": 50}, "added_cations_1e14_per_cm2": {"Sm": 3.63, "Sr": 3.63}, "method": "Learned potentials made this structure. NEP89 quenched the two films, and PET-MAD relaxed them, and then, with every mass set to 25 u, melted the middle of the stack at 5000 K, held it at 3200 K for 4.5 ps, cooled it to 1400 K in 9 ps and then to 100 K, and relaxed it. r²SCAN in our DFT code at 500 eV (PAW, Γ point, dipole correction) then relaxed it for up to 12 steps, towards 0.12 eV/Å. Atoms tagged 0 stayed where the potentials put them, and those tagged 2 moved as one body. The undoped stacks' and crystalline oxides' values were calculated beforehand in our DFT code, with the same PAW files. A threshold shift is the vacuum step of a blank, which is the same stack with a layer of HfO₂, less this stack's. The learned potential is poor for open 4f shells, so it melted Y in place of Sm, and only the DFT relaxation tells the two apart. There Sm is trivalent, with its 4f electrons held in the core, so their levels are left out of the gap.", "check_against_measurements": "This method missed its check: for six elements, differences between mean shifts were 0.32 V off, where 0.25 was allowed and predicting no change gives 0.44. That supports a large change's direction, and not its size. The other quantities are unchecked. No measured shift was compared for Sm. Measured with Sr alone, in other stacks: the most negative of five caps of unknown dose (Kirsch et al., Applied Physics Letters, 2008), whose shifts were 0.25 to 0.6 V in size (Sivasubramani et al., VLSI Symposium 2007).", "limits": "There is no silicon channel, gate metal or fixed charge, and the layer was put at the interface by hand. The potentials have no explicit long-range electrostatics. PET-MAD's energies favour large dipoles more than r²SCAN's do, so it probably exaggerates differences between layers. The slab's free faces can set its gap. The melt's height is fixed by an assumed volume for each oxide, which the added thickness mostly repeats.", "note": "This is one small glass. Its step scatters from glass to glass by 0.6 to 1.2 V, depending on the layer, so only the mean of many is a prediction. A state's shares are as our DFT code divides it among the atoms, and another division would give other shares.", "caution": "Some of these results are doubtful; see the notes after them.", "zero_of_the_shifts": "The blank only adds HfO₂ to HfO₂, which should shift nothing, yet its vacuum step lies 0.26 ± 0.05 V from that of the stack with no layer, for an unknown cause. So the zero of these shifts is unsure by about that much, and those from the blank were mostly more negative than the measured ones.", "threshold_shift_of_all_cells_V": {"mean": -0.923, "standard_error": 0.067, "cells": 128, "mean_from_the_stack_with_no_layer": -0.659}, "r2SCAN": {"vacuum_step_hafnia_less_silica_eV": -0.019, "slab_gap_eV": 4.079, "highest_filled_state_shares": {"O": 0.93, "Si": 0.0, "Hf": 0.02, "Sm": 0.03, "Sr": 0.02}, "lowest_empty_state_shares": {"O": 0.69, "Si": 0.18, "Hf": 0.01, "Sm": 0.03, "Sr": 0.09}, "threshold_shift_V": -1.822, "largest_force_left_eV_per_angstrom": 0.077, "dopants": {"Sm": {"effective_coordination_number": 5.09, "oxygen_bond_angstrom": 2.271, "share_of_its_oxygens_on_Si": 0.37, "share_of_its_oxygens_on_Hf": 0.58}, "Sr": {"effective_coordination_number": 3.9, "oxygen_bond_angstrom": 2.494, "share_of_its_oxygens_on_Si": 0.67, "share_of_its_oxygens_on_Hf": 0.25}}, "Si_O_Si_bridges": 43, "oxygens_on_one_Si": 10, "O_O_bonds": 0}, "structure_from_the_learned_potentials": {"cell_angstrom": [10.5, 10.5, 30.0], "elements": "O Si O Si O O Si Si O Si O Si O O O O Si O O O O Si Si O O O Si O O O O O Si O O O O Si O O O O Si O O Si Si Si O O O Si O O Si O O O O O O Si Si O O O O O Si Si Si Si O Hf O O Hf O O O Hf Hf O O O Hf O Hf O Hf O O Hf O O O O Hf O O O O O Hf Hf O O Hf Hf O O Hf Hf O Hf O O Hf O O O O O O O O Hf O Hf O Hf O O O O O O Hf O O O Hf Hf Hf Sm O O Sm O Sr Sm O Sm O Sr Sr O O Sr O O O", "tags": "001110000111110001010111100110010101011101101011111100110110000000000011112222222112121111212222121111112121222222222121111222211122121211112111111111111111111111", "positions_angstrom": [[10.264, 2.8, 5.708], [2.263, 7.018, 7.253], [2.032, 6.515, 13.75], [6.991, 9.045, 12.37], [4.171, 8.751, 10.218], [3.798, 2.827, 8.498], [10.419, 5.594, 7.748], [8.931, 3.667, 6.217], [3.517, 6.931, 6.25], [4.803, 8.723, 14.347], [4.234, 0.849, 10.273], [4.599, 2.417, 9.878], [0.808, 2.753, 13.186], [6.888, 7.453, 12.141], [2.628, 7.058, 8.833], [5.298, 7.05, 8.073], [6.586, 6.3, 8.666], [8.6, 9.347, 12.552], [7.691, 7.498, 8.731], [8.983, 6.607, 10.84], [1.378, 5.684, 7.069], [0.512, 1.684, 14.331], [3.423, 1.032, 14.646], [9.353, 2.541, 10.241], [0.166, 0.204, 11.299], [4.754, 1.205, 6.556], [3.985, 2.627, 6.893], [6.151, 9.408, 13.693], [7.484, 5.989, 16.41], [5.816, 10.239, 8.527], [1.142, 0.468, 6.338], [3.652, 9.919, 14.32], [9.658, 3.0, 8.778], [5.879, 3.046, 12.896], [2.437, 2.69, 6.345], [3.835, 4.758, 13.222], [10.167, 6.987, 8.525], [7.544, 6.153, 11.459], [6.147, 2.632, 9.804], [4.427, 1.536, 15.748], [7.506, 3.908, 5.431], [1.56, 8.494, 10.812], [5.166, 10.025, 10.036], [3.308, 9.922, 7.648], [9.972, 2.385, 15.34], [5.055, 7.336, 6.486], [0.474, 9.532, 10.191], [9.068, 7.527, 9.532], [6.554, 5.724, 10.193], [6.397, 9.872, 11.087], [9.475, 9.009, 9.937], [3.363, 6.326, 12.924], [1.452, 8.335, 6.744], [1.031, 9.946, 8.745], [2.925, 7.713, 10.283], [3.821, 3.248, 11.084], [5.306, 8.948, 6.262], [3.2, 6.493, 11.296], [7.82, 4.904, 12.383], [5.923, 6.235, 5.621], [10.247, 4.506, 8.93], [1.723, 9.815, 7.323], [6.281, 4.722, 6.192], [6.855, 5.044, 7.681], [4.933, 3.802, 6.264], [8.547, 2.899, 7.6], [9.44, 5.187, 6.527], [0.447, 2.175, 8.193], [0.943, 2.064, 6.624], [4.836, 10.209, 7.221], [4.34, 3.279, 12.69], [9.462, 0.233, 12.514], [5.097, 8.07, 15.776], [0.487, 9.219, 18.671], [0.608, 6.427, 24.506], [0.602, 8.868, 24.568], [9.357, 2.48, 24.145], [2.353, 6.476, 22.547], [4.103, 6.426, 24.504], [2.354, 1.228, 22.563], [2.353, 7.722, 24.136], [4.071, 4.379, 18.873], [9.527, 2.818, 18.867], [9.354, 9.201, 22.754], [0.495, 8.367, 16.884], [5.856, 2.48, 24.145], [4.123, 7.774, 20.372], [5.911, 1.323, 20.496], [2.364, 5.558, 18.956], [0.759, 4.12, 19.197], [5.851, 6.48, 22.546], [4.056, 0.58, 20.936], [0.607, 5.063, 23.029], [2.354, 3.946, 22.748], [7.605, 8.869, 24.569], [0.605, 3.625, 24.564], [5.43, 2.77, 19.098], [9.354, 7.724, 24.138], [7.638, 0.069, 20.834], [10.008, 6.017, 14.98], [9.119, 8.019, 18.722], [7.613, 5.343, 20.914], [4.169, 5.205, 20.834], [9.254, 6.747, 20.433], [4.104, 10.315, 23.045], [0.556, 0.027, 20.944], [9.357, 6.476, 22.55], [5.763, 6.606, 17.023], [7.606, 10.316, 23.048], [5.856, 3.951, 22.75], [7.606, 1.183, 24.522], [2.355, 2.478, 24.146], [0.604, 10.315, 23.046], [9.358, 3.946, 22.746], [7.608, 5.063, 23.027], [0.608, 1.181, 24.522], [4.103, 8.867, 24.566], [9.476, 1.445, 20.492], [4.106, 1.181, 24.521], [9.187, 5.35, 18.976], [4.329, 5.161, 17.034], [0.79, 7.814, 20.086], [6.031, 5.372, 18.894], [5.856, 9.205, 22.758], [7.608, 3.625, 24.56], [5.855, 1.232, 22.563], [5.854, 7.723, 24.136], [0.518, 4.633, 17.287], [7.538, 9.397, 18.987], [8.512, 1.471, 12.616], [4.104, 5.062, 23.029], [2.354, 9.201, 22.754], [7.638, 2.58, 20.541], [9.356, 1.227, 22.564], [0.553, 5.358, 20.885], [7.603, 6.428, 24.5], [2.592, 2.95, 19.105], [2.216, 1.201, 20.299], [0.666, 2.551, 20.672], [5.836, 0.073, 18.99], [4.104, 3.624, 24.562], [7.636, 3.97, 19.112], [2.467, 6.754, 20.515], [5.898, 6.804, 20.408], [7.488, 2.918, 11.433], [1.867, 1.24, 15.139], [7.562, 7.931, 20.685], [5.858, 1.379, 17.251], [10.44, 0.186, 13.838], [0.532, 8.156, 14.427], [9.131, 1.545, 17.13], [7.456, 2.962, 17.245], [9.685, 6.442, 17.04], [6.214, 7.886, 18.506], [1.33, 2.5, 10.977], [8.224, 4.373, 14.74], [4.39, 7.517, 13.332], [7.586, 0.019, 17.12], [1.524, 4.566, 15.124], [3.497, 2.019, 13.322], [1.944, 0.06, 18.7], [9.472, 0.125, 18.869]]}, "structure_after_r2SCAN": {"cell_angstrom": [10.5, 10.5, 30.0], "elements": "O Si O Si O O Si Si O Si O Si O O O O Si O O O O Si Si O O O Si O O O O O Si O O O O Si O O O O Si O O Si Si Si O O O Si O O Si O O O O O O Si Si O O O O O Si Si Si Si O Hf O O Hf O O O Hf Hf O O O Hf O Hf O Hf O O Hf O O O O Hf O O O O O Hf Hf O O Hf Hf O O Hf Hf O Hf O O Hf O O O O O O O O Hf O Hf O Hf O O O O O O Hf O O O Hf Hf Hf Sm O O Sm O Sr Sm O Sm O Sr Sr O O Sr O O O", "tags": "001110000111110001010111100110010101011101101011111100110110000000000011112222222112121111212222121111112121222222222121111222211122121211112111111111111111111111", "positions_angstrom": [[10.264, 2.8, 5.708], [2.263, 7.018, 7.253], [1.923, 6.609, 13.857], [6.898, 9.118, 12.382], [4.176, 8.733, 10.215], [3.798, 2.827, 8.498], [10.419, 5.594, 7.748], [8.931, 3.667, 6.217], [3.517, 6.931, 6.25], [4.677, 8.726, 14.366], [4.145, 0.842, 10.232], [4.551, 2.41, 9.887], [0.704, 2.824, 13.268], [6.782, 7.554, 12.027], [2.628, 7.058, 8.833], [5.298, 7.05, 8.073], [6.586, 6.3, 8.666], [8.501, 9.394, 12.569], [7.691, 7.498, 8.731], [8.955, 6.613, 10.848], [1.378, 5.684, 7.069], [0.411, 1.754, 14.412], [3.318, 1.007, 14.557], [9.354, 2.548, 10.241], [0.124, 0.2, 11.339], [4.754, 1.205, 6.556], [3.985, 2.627, 6.893], [6.04, 9.388, 13.72], [7.201, 6.338, 16.62], [5.816, 10.239, 8.527], [1.142, 0.468, 6.338], [3.476, 9.877, 14.209], [9.658, 3.0, 8.778], [5.742, 3.138, 12.955], [2.437, 2.69, 6.345], [3.598, 4.727, 13.229], [10.167, 6.987, 8.525], [7.495, 6.235, 11.476], [6.103, 2.587, 9.821], [4.382, 1.496, 15.602], [7.506, 3.908, 5.431], [1.561, 8.539, 10.802], [5.121, 10.048, 10.03], [3.308, 9.922, 7.648], [9.943, 2.487, 15.466], [5.055, 7.336, 6.486], [0.458, 9.559, 10.199], [9.068, 7.529, 9.536], [6.571, 5.699, 10.191], [6.312, 9.988, 11.128], [9.47, 9.013, 9.934], [3.223, 6.332, 12.998], [1.452, 8.335, 6.744], [1.031, 9.946, 8.745], [2.903, 7.723, 10.295], [3.767, 3.265, 11.063], [5.306, 8.948, 6.262], [3.11, 6.536, 11.363], [7.723, 5.074, 12.52], [5.923, 6.235, 5.621], [10.247, 4.506, 8.93], [1.723, 9.815, 7.323], [6.281, 4.722, 6.192], [6.855, 5.044, 7.681], [4.933, 3.802, 6.264], [8.547, 2.899, 7.6], [9.44, 5.187, 6.527], [0.447, 2.175, 8.193], [0.943, 2.064, 6.624], [4.836, 10.209, 7.221], [4.203, 3.291, 12.693], [9.404, 0.248, 12.545], [4.847, 8.238, 15.877], [0.167, 9.613, 19.032], [0.254, 6.837, 24.804], [0.249, 9.279, 24.865], [9.003, 2.891, 24.443], [2.0, 6.886, 22.845], [3.749, 6.836, 24.802], [2.001, 1.639, 22.861], [2.0, 8.132, 24.434], [3.726, 4.748, 19.168], [9.149, 3.19, 19.206], [9.0, 9.611, 23.052], [0.306, 8.741, 17.244], [5.502, 2.891, 24.443], [3.779, 8.141, 20.614], [5.554, 1.684, 20.777], [1.991, 5.92, 19.218], [0.405, 4.468, 19.508], [5.497, 6.89, 22.844], [3.702, 0.958, 21.219], [0.253, 5.474, 23.327], [2.001, 4.357, 23.046], [7.251, 9.279, 24.867], [0.251, 4.036, 24.862], [5.08, 3.141, 19.386], [9.0, 8.135, 24.436], [7.295, 0.453, 21.13], [9.876, 6.353, 15.199], [8.822, 8.402, 19.042], [7.269, 5.729, 21.189], [3.816, 5.587, 21.114], [8.917, 7.123, 20.734], [3.751, 10.726, 23.343], [0.205, 0.413, 21.233], [9.003, 6.887, 22.848], [5.478, 6.903, 17.282], [7.252, 10.727, 23.346], [5.502, 4.362, 23.048], [7.252, 1.594, 24.82], [2.001, 2.889, 24.443], [0.251, 10.726, 23.344], [9.004, 4.357, 23.044], [7.254, 5.473, 23.325], [0.254, 1.592, 24.82], [3.749, 9.277, 24.864], [9.101, 1.812, 20.796], [3.752, 1.591, 24.819], [8.885, 5.71, 19.279], [4.019, 5.463, 17.298], [0.48, 8.206, 20.425], [5.692, 5.738, 19.168], [5.502, 9.615, 23.056], [7.254, 4.036, 24.858], [5.501, 1.643, 22.861], [5.5, 8.133, 24.434], [0.161, 4.799, 17.526], [7.209, 9.766, 19.274], [8.468, 1.494, 12.603], [3.75, 5.473, 23.326], [2.0, 9.612, 23.052], [7.266, 2.959, 20.841], [9.002, 1.638, 22.862], [0.207, 5.745, 21.18], [7.249, 6.839, 24.798], [2.26, 3.323, 19.427], [1.861, 1.601, 20.611], [0.305, 2.941, 20.969], [5.509, 0.425, 19.274], [3.75, 4.034, 24.859], [7.299, 4.335, 19.416], [2.132, 7.107, 20.804], [5.553, 7.18, 20.688], [7.441, 3.033, 11.488], [1.793, 1.214, 15.127], [7.202, 8.312, 20.959], [5.512, 1.718, 17.445], [10.335, 0.253, 13.896], [0.747, 8.455, 14.834], [8.894, 1.93, 17.367], [7.15, 3.354, 17.485], [9.438, 6.806, 17.307], [5.916, 8.23, 18.722], [1.28, 2.529, 11.089], [7.998, 4.815, 14.933], [4.361, 7.416, 13.442], [7.284, 0.36, 17.392], [1.212, 4.744, 15.339], [3.37, 1.962, 13.206], [1.559, 0.524, 18.974], [9.12, 0.491, 19.177]]}, "notes_on_the_results": {"known_limit": "Where our DFT code holds a lanthanide's 4f shell in the core, it uses pslibrary's PAW files with an added f projector. That projector was set by agreement with VASP, so a repeat in VASP isn't wholly independent. "}, "run_times": ["melt and quench of 2 cells with the learned potential PET-MAD, 64 runs (162 atoms): 2,085 to 5,682 s each on 4 vCPUs (AMD EPYC, Intel Xeon).", "r²SCAN relaxation in our DFT code, 128 runs (162 atoms): 158 to 825 s each on 16 vCPUs (AMD EPYC, Intel Xeon).", "HSE06 single point in our DFT code, 4 runs (162 atoms): 717 to 1,024 s each on 16 vCPUs (Intel Xeon)."]}